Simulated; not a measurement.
{"formula": "Li2VO2F", "space_group": "C2/m", "property": "electric field gradients and quadrupole couplings", "method": {"name": "r²SCAN+U (U = 1 eV on V)", "program": "dft", "known_error": "In our tests on 74 crystals, none a known magnet or with a U, 83 quadrupole couplings lay typically 10% from the measured ones, but small ones can be far off, and in four salts with nearly degenerate d orbitals Fe's Mössbauer splittings were mostly 1.6 to 3 times too large."}, "notes": ["The gradients are for atoms at rest. Vzz is the tensor's principal value of largest size. A coupling is the size of eQVzz/h, for the isotope's tabulated quadrupole moment Q (Stone, IAEA, INDC(NDS)-0833, 2021).", "The gradients are those of the magnetic state, whose order, uneven filling of the orbitals or slight distortion can give a site a gradient or an asymmetry that the structure's symmetry forbids. Where it makes a site's atoms differ, the largest is given. An NQR line leaves out the hyperfine field of that order, which would split it.", "The remaining notes are on the crystal's structure and ground state.", "In our tests on oxides, the gap in r²SCAN with a U missed measured ones by 0.5 eV on average, and was about as often too wide as too narrow.", "r²SCAN+U can choose the wrong magnetic order, or give one to a crystal that really has none.", "With a U, an order of the d orbitals can distort a crystal far more than it really does."], "caution": "Some of these results are doubtful; see the notes after them.", "structure": {"cell": {"a": 5.044, "b": 2.892, "c": 7.137, "beta": 90.6}, "sites": [["Li", "4i", 0.3323, 0, 0.3408], ["V", "2a", 0, 0, 0], ["O", "4i", 0.3382, 0, 0.8419], ["F", "2c", 0, 0, 0.5]], "relaxed_in": "r²SCAN+U (U = 1 eV on V)", "starting_structure": "a calculated one from the Materials Project"}, "values": {"sites": {"Li": {"Vzz_1e21_V_per_m2": 0.028, "asymmetry": 0.01, "isotope": "7Li", "quadrupole_coupling_size_MHz": 0.027, "highest_NQR_line_MHz": 0.013}, "V": {"Vzz_1e21_V_per_m2": 6.19, "asymmetry": 0.82, "Vzz_axis": "at 53° to its shortest bond (to O)", "isotope": "51V", "quadrupole_coupling_size_MHz": 7.78, "highest_NQR_line_MHz": 1.55}, "O": {"Vzz_1e21_V_per_m2": 0.83, "asymmetry": 0.96, "isotope": "17O", "quadrupole_coupling_size_MHz": 0.513, "highest_NQR_line_MHz": 0.137}, "F": {"Vzz_1e21_V_per_m2": -0.64, "asymmetry": 0.2}}}, "ground_state": {"method": "r²SCAN+U", "program": "dft", "energy_above_hull_meV_per_atom": 4, "magnetic_order": "antiferromagnetic", "kind_of_order_is_decided_in_this_method": false}, "notes_on_the_results": {"notes": ["By Löwdin's projections, V's d orbitals hold 3.37 electrons, and dxy + dx²−y² − (dxz + dyz)/2 − dz² is +0.43, with z along the axis of Vzz. These counts move charge from anions to cations, so they compare only between sites with like neighbours, and to about 0.03 electron. A positive imbalance makes Vzz more positive, but uneven p orbitals, which aren't counted, often outweigh it.", "Where the asymmetry is near 1, Vzz's sign and axis say little.", "The remaining notes are on the crystal's structure and ground state.", "The crystal's structure is within 0.1 Å of space group P-3m1.", "The crystal's relaxation began in space group P-3m1 with 6 atoms in the primitive cell, and didn't keep that symmetry.", "The magnetic order is undecided, since the states that were compared may fill their orbitals differently.", "The electrons with a U may settle in several states, and this is the lowest that a search found in this cell."]}, "run_times": {"this_property": ["r²SCAN+U single point with electric field gradients (12 atoms, 360 k-points, spin-polarised): 12 s on 16 vCPUs (Intel Xeon).", "r²SCAN+U single point (12 atoms, 360 k-points, spin-polarised): 7 s on 16 vCPUs (AMD EPYC).", "Together these used 5.1 vCPU-minutes."]}}